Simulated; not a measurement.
{"formula": "LaTi11O20", "space_group": "P-1", "property": "band gap", "method": {"name": "HSE06, without phonons or spin–orbit coupling", "program": "dft", "known_error": "In our tests on seven magnetic oxides of Ti or V, HSE06's gap was 0.9 to 2.2 eV wider than the measured one."}, "notes": ["Whether the gap is direct is left open, since the calculated cell is nearly 2 copies of a smaller one, whose bands it folds together.", "HSE06 can hold up moments and open a false gap in a compound that is really a metal, as many with one d electron or a mixed valence are.", "The remaining notes are on the crystal's structure and ground state.", "r²SCAN+U can choose the wrong magnetic order, or give one to a crystal that really has none.", "A U can give moments to a compound with one d electron that really has none, as it does the metal SrVO₃, and VO₂, whose ions really pair."], "values": {"band_gap_eV": 1.29, "gap_type": null, "least_direct_gap_eV": null, "sizes_of_the_largest_moments_within_atomic_spheres_μB": {"Ti": 0.65}}, "structure": {"cell": {"a": 7.12, "b": 7.764, "c": 13.318, "alpha": 89.6, "beta": 92.59, "gamma": 104.5}, "sites": [["La", "2i", 0.0493, 0.1732, 0.2281], ["Ti", "2i", 0.1343, 0.3597, 0.7137], ["Ti", "2i", 0.1727, 0.5682, 0.0723], ["Ti", "2i", 0.1912, 0.2896, 0.9215], ["Ti", "2i", 0.1859, 0.4298, 0.4842], ["Ti", "2i", 0.1885, 0.0671, 0.5691], ["Ti", "2i", 0.1909, 0.9258, 1.0005], ["Ti", "2i", 0.1925, 0.8036, 0.4119], ["Ti", "2i", 0.467, 0.5663, 0.2892], ["Ti", "2i", 0.4805, 0.7867, 0.6306], ["Ti", "2i", 0.486, 0.71, 0.871], ["Ti", "2i", 0.4947, 0.0785, 0.7933], ["O", "2i", -0.0088, 0.5971, 0.1719], ["O", "2i", -0.0049, 0.1053, 0.6752], ["O", "2i", -0.0005, 0.1693, 0.4807], ["O", "2i", -0.002, 0.6831, 0.9687], ["O", "2i", 0.0084, 0.5559, 0.4014], ["O", "2i", 0.0235, 0.0429, 0.9039], ["O", "2i", 0.316, 0.3624, 0.3716], ["O", "2i", 0.3235, 0.9488, 0.6685], ["O", "2i", 0.3222, 0.3309, 0.6027], ["O", "2i", 0.3253, 0.8827, 0.8702], ["O", "2i", 0.3268, 0.6849, 0.5198], ["O", "2i", 0.326, 0.4382, 0.1702], ["O", "2i", 0.3272, 0.5361, 0.9536], ["O", "2i", 0.3396, 0.823, 0.0984], ["O", "2i", 0.3377, 0.179, 0.0283], ["O", "2i", 0.3381, 0.2532, 0.7975], ["O", "2i", 0.3394, 0.0405, 0.4449], ["O", "2i", 0.3465, 0.7672, 0.3064], ["O", "2i", 0.3525, 0.6033, 0.7318], ["O", "2i", 0.3699, 0.1122, 0.2331]], "relaxed_in": "r²SCAN+U (U = 1.4 eV on Ti)", "starting_structure": "a guess, made by putting other elements into another crystal's structure, and relaxing or resizing it with learned potentials"}, "ground_state": {"method": "r²SCAN+U", "program": "dft", "energy_above_hull_meV_per_atom": 15, "band_gap_eV": 0.7, "magnetic_order": "antiferromagnetic"}, "run_times": {"this_property": ["HSE06 single point with band energies (64 atoms, 8 k-points, bands at 8 k-points, spin-polarised): 4.8 min on 32 vCPUs (AMD EPYC)."]}}